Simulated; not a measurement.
{"formula": "Y3Ni4Cu2", "space_group": "C2/m", "property": "plasma frequency and Fermi velocity", "method": {"name": "r²SCAN", "program": "The DFT code and BoltzTraP2 26.3.1", "known_error": "In our tests on 28 metals, its plasma frequencies missed the measured ones by 13% in the median and were mostly too high, most of all in the magnets Fe and FeSn, at 1.7 and 2.6 times the measured."}, "notes": ["BoltzTraP2 interpolated the bands from 2993 irreducible k-points. The sums over the Fermi surface are at 300 K, without spin–orbit coupling. The plasma frequency is Drude's, unscreened. All electrons are taken to have one mean free path λ, which isn't calculated. Correlations that make electrons heavier are left out."], "values": {"plasma_frequency_eV": 3.14, "rms_fermi_velocity_1e5_m_per_s": 3.32, "resistivity_times_mean_free_path_1e-16_ohm_m2": 17.8, "lowest_plasma_frequency_eV": 2.35, "highest_plasma_frequency_eV": 3.86, "resistivity_times_mean_free_path_along_best_axis_1e-16_ohm_m2": 12.9, "resistivity_times_mean_free_path_along_worst_axis_1e-16_ohm_m2": 29.1}, "structure": {"cell": {"a": 9.49, "b": 4.085, "c": 8.002, "beta": 100.94}, "sites": [["Y", "2a", 0, 0, 0], ["Y", "4i", 0.3797, 0, 0.6258], ["Ni", "4i", 0.0879, 0, 0.6338], ["Ni", "4i", 0.2676, 0, 0.9199], ["Cu", "4i", 0.3095, 0, 0.229]], "relaxed_in": "r²SCAN", "starting_structure": "a calculated one from the Alexandria database"}, "ground_state": {"method": "r²SCAN", "program": "dft", "energy_above_hull_meV_per_atom": 15, "magnetic_order": "none"}, "notes_on_the_results": {"notes": ["The plasma frequency is 3.86 eV along b, 3.04 at 2° from c and 2.35 at 2° from the normal to the bc plane, with a root mean square of 3.14. On their own k-mesh, these sums have 0.58 states per eV and atom at the Fermi level.", "The resistivity times λ is 12.9 × 10⁻¹⁶ Ω m² along b, 17.7 at 4° from c and 29.1 at 4° from the normal to the bc plane, with a harmonic mean of 17.8."]}, "run_times": {"this_property": ["r²SCAN single point with band energies, 9 runs (9 atoms, 300 k-points): from 12 s (bands at 134 k-points) to 33 s (bands at 998 k-points) on 16 vCPUs (Intel Xeon), summing to 3.7 min.", "BoltzTraP2, band interpolation and Boltzmann transport, 4 runs (9 atoms, 6 bands): from 5 s (134 irreducible k-points) to 37 s (2,993 irreducible k-points) on 4 vCPUs (Intel Xeon), summing to 52 s.", "Together these used 62 vCPU-minutes."]}}